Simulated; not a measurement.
{"formula": "Sr2NiScPO3", "space_group": "P4/nmm", "property": "surface energy and work function", "of": {"face": "(1 1 0)", "termination": "half a plane of NiO2, with Sr2ScPO at 1.43 Å beneath it as cut"}, "method": {"name": "r²SCAN on a slab", "program": "dft", "known_error": "In our r²SCAN tests, work functions were 0.2 eV too low on average and up to 0.7 (37 faces of 16 crystals), and five elements' mean surface energies within 21% of measurement; compounds' are untested."}, "notes": ["The slab has no spin, so any moment that Ni would take up at the face is left out.", "The surface stress is rough: in our test on one face of a metal, it went from 0.8 to 1.9 N/m with the mesh and the thickness.", "The cut leaves half of one plane on each side, and a face that ends in a whole plane can have very different values.", "The cut breaks 13.8 Sr–O (2.55 to 2.87 Å), 4.6 Ni–P (2.26 Å), 4.6 Sc–O (2.04 Å) and 4.6 Sr–P (3.31 Å) bonds per nm², for the two new faces together.", "The slab is bare and stoichiometric. A learned potential (PET-OMat) chose its cut and starting positions, from which r²SCAN relaxed it. A reconstruction may have been missed, and no other thickness was tried."], "values": {"surface_energy_J_per_m2": 1.34, "work_function_eV": 3.96, "tensile_surface_stress_averaged_over_directions_N_per_m": -0.3, "outer_atoms_move_out_from_slab_middle_A": {"Ni": -0.47, "O": -0.32}}, "structure": {"origin_choice": 2, "cell": {"a": 4.032, "c": 15.245}, "sites": [["Sr", "2c", 0.25, 0.25, 0.1766], ["Sr", "2c", 0.25, 0.25, 0.4111], ["Ni", "2a", 0.75, 0.25, 0], ["Sc", "2c", 0.25, 0.25, 0.699], ["P", "2c", 0.25, 0.25, 0.9333], ["O", "2c", 0.25, 0.25, 0.5691], ["O", "4f", 0.75, 0.25, 0.2789]], "relaxed_in": "r²SCAN", "starting_structure": "a calculated one from the Open Quantum Materials Database", "slab": {"atoms": 64, "thickness_A": 11.4, "surface_cell": {"a": 5.7, "b": 15.24, "gamma": 90.0}}}, "ground_state": {"method": "r²SCAN", "program": "dft", "energy_above_hull_meV_per_atom": 0, "magnetic_order": "none"}, "run_times": {"this_property": ["The learned potential PET-OMat, first guess at the structure, which DFT may not use (16 atoms): 10 s on 4 vCPUs (Intel Xeon).", "The learned potential PET-OMat, screening and relaxations of candidate slabs, 3 runs (at most 112 atoms): from 30 s (1 face) to 5.3 min (15 faces) on 16 vCPUs (AMD EPYC), summing to 6.7 min.", "r²SCAN relaxation in a fixed cell (16 atoms, 81 k-points, cell with vacuum, 3 steps): 39 s on 4 vCPUs (Intel Xeon Platinum 8259CL).", "r²SCAN relaxation in a fixed cell, 2 runs (cell with vacuum): 80 s (64 atoms, 21 k-points, 5 steps) and 1.7 min (48 atoms, 27 k-points, 8 steps) on 16 vCPUs (Intel Xeon).", "r²SCAN single point, 4 runs (16 atoms): from 34 s (196 k-points, cell with vacuum) to 5.2 min (920 k-points) on 4 vCPUs (Intel Xeon), summing to 9.2 min.", "r²SCAN single point, 2 runs (cell with vacuum): 72 s (48 atoms, 56 k-points) and 1.8 min (64 atoms, 40 k-points) on 16 vCPUs (Intel Xeon).", "Together these used 4.0 vCPU-hours.", "These runs were for 3 cuts of its faces together."]}}